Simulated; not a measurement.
{"formula": "LiFe(SeO4)2", "space_group": "C2/m", "property": "refractive index and optical absorption", "method": {"name": "r²SCAN+U by independent particles, moved to HSE06's gap, without excitons, local fields, phonons or spin–orbit coupling", "program": "dft", "known_error": "We have no test on magnets, and in our tests on 54 other crystals with direct gaps over 1.2 eV, it missed the refractive index measured below the gap by 3% on average."}, "notes": ["In a magnet one shift for all transitions is crude, and those within an ion's own shell, which colour many such crystals, are missing.", "The onsets share the error of HSE06's gap. In our tests on 44 magnetic insulators of 3d metals, HSE06 missed the measured gap, mostly an edge of absorption, by 0.7 eV on average, and was usually too wide.", "The remaining notes are on the crystal's structure and ground state.", "In our tests on oxides, the gap in r²SCAN with a U missed measured ones by 0.5 eV on average, and was about as often too wide as too narrow.", "r²SCAN+U can choose the wrong magnetic order, or give one to a crystal that really has none."], "structure": {"cell": {"a": 8.171, "b": 5.449, "c": 6.567, "beta": 92.33}, "sites": [["Li", "2a", 0, 0, 0], ["Fe", "2c", 0, 0, 0.5], ["Se", "4i", 0.3478, 0, 0.2582], ["O", "4i", 0.2416, 0, 0.0477], ["O", "4i", 0.2381, 0, 0.4641], ["O", "8j", 0.03, 0.2546, 0.7274]], "relaxed_in": "r²SCAN+U (U = 2.5 eV on Fe)", "starting_structure": "a calculated one, made by putting other elements into a structure from the Materials Project or the Crystallography Open Database and relaxing it with the learned potential PET-OMat"}, "values": {"refractive_index_at_long_wavelengths": 1.86, "electronic_permittivity": 3.45, "refractive_index_at_589_nm": 1.91, "refractive_index_at_589_nm_by_polarisation": {"at 32° from c": 1.9, "along b": 1.91, "at 34° from a": 1.91}, "birefringence_at_long_wavelengths": 0.017, "birefringence_at_589_nm": 0.018, "abbe_number": 23, "onset_of_direct_absorption_at_1_per_μm_eV": 3.76, "onset_above_band_gap_eV": 0.26, "onset_of_direct_absorption_at_10_per_μm_eV": 4.18, "direct_absorption_at_589_nm_per_μm": 0, "efficiency_of_an_ideal_solar_cell_0.5_μm_thick_by_direct_absorption_percent": 0.5}, "ground_state": {"method": "r²SCAN+U", "program": "dft", "energy_above_hull_meV_per_atom": 6, "magnetic_order": "antiferromagnetic"}, "notes_on_the_results": {"notes": ["Every transition is moved up by 1.10 eV, which makes the least direct gap 3.51 eV, as in HSE06. That is also its band gap, to within 0.02 eV.", "The transition across r²SCAN+U's least direct gap is forbidden or nearly so: its Kane energy 2|p|²/m is under 0.01 eV. No transition at that point up to 3.0 eV higher has a mean Kane energy of 1 eV.", "Some polarisation reaches 1 per μm at 3.66 eV, and at 3.82 eV all of them do, a spread of 0.16 eV. The first polarisation lies at 13° from b and the last at 5° from a, 85° apart.", "Up to 11 eV, the mean ε₂, smoothed by 0.1 eV, has peaks of 2.0 at 4.4 eV, 2.5 at 7.1 eV and 4.3 at 10.2 eV."]}, "run_times": {"this_property": ["HSE06 single point with band energies (24 atoms, 32 k-points, bands at 1 k-point, spin-polarised): 89 s on 16 vCPUs (Intel Xeon).", "r²SCAN+U single point with independent-particle optics (24 atoms, 150 k-points, 175 bands, k·p interpolation between the k-points, spin-polarised): 2.6 min on 16 vCPUs (Intel Xeon).", "r²SCAN+U single point with independent-particle optics (24 atoms, 150 k-points, 1 k-point for the optics, 44 empty bands, spin-polarised): 31 s on 16 vCPUs (AMD EPYC).", "Together these used 73 vCPU-minutes."]}}